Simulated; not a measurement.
{"formula": "Hg2ZnS3", "space_group": "Cmc2_1", "property": "point defect", "of": {"defect": "S on Zn's site"}, "method": {"name": "HSE06 supercell at one k-point, with the atoms held where r²SCAN left them after a search in PBEsol, and corrected for its size", "program": "VASP 6.6.1, with our DFT code for the band gap and the permittivities, and pydefect 0.10.1 for the correction", "known_error": "This sort of defect wasn't checked systematically, but donors' levels deeper than 0.1 eV were 0.3 eV from measured ones on average, and anion vacancies' 0.5 eV."}, "notes": ["Charges from +4 to 0 were calculated, in a supercell of 48 atoms whose images lie 9.7 Å apart. There, at one mean-value k-point, away from Γ, VASP relaxed 16 defect structures with PBEsol, and then, with r²SCAN, the best at each charge that the defect held. A relaxation stops, often at its first step in the second functional, once it is predicted to gain under 4 meV more in the first or 8 meV in the second, and that gain is counted. One that runs out of steps may have up to 50 meV left. The size correction (after Kumagai and Oba) uses a static permittivity of 15.1 to 16.4 by axis.", "Only the nearest neighbours are listed, so longer bonds may be left out."], "caution": "Some of these results are doubtful; see the notes after them.", "values": {"host_band_gap_eV": 1.26, "stable_charges": [3, 2, 1, 0], "further_charges_may_be_stable": true, "transition_levels": [{"charges": "+3/+2", "above_valence_band_eV": 0.32, "below_conduction_band_eV": 0.94}, {"charges": "+2/+1", "above_valence_band_eV": 0.35, "below_conduction_band_eV": 0.91}, {"charges": "+1/0", "above_valence_band_eV": 0.84, "below_conduction_band_eV": 0.42}]}, "structure": {"cell": {"a": 12.163, "b": 7.035, "c": 6.626}, "sites": [["Hg", "8b", 0.1621, 0.1712, 0], ["Zn", "4a", 0, 0.3397, 0.4985], ["S", "4a", 0, 0.3579, 0.8524], ["S", "8b", 0.1558, 0.1774, 0.3876]], "relaxed_in": "r²SCAN", "starting_structure": "a calculated one from the Alexandria database"}, "ground_state": {"method": "r²SCAN", "program": "our DFT code", "energy_above_hull_meV_per_atom": 27, "magnetic_order": "none"}, "notes_on_the_results": {"notes": ["VASP then ran HSE06 on five of the defect's structures and on the perfect cell, with the atoms held. Those are the states that were stable in r²SCAN or might become so, and the hybrid hasn't tested any other charge. The valence-band top is the perfect cell's highest level, moved by r²SCAN's step from its k-point to the true top, and the gap of 1.3 eV is HSE06's by our DFT code. These values leave out spin–orbit coupling, which narrows the ground state's gap by 0.02 eV.", "As the Fermi level rises through the gap, the defect's charge goes from +3 to +2, then +1, then 0. (+3/+2) lies 0.32 eV above the valence-band top and 0.94 eV below the conduction-band bottom. (+2/+1) lies 0.35 eV above the valence-band top and 0.91 eV below the conduction-band bottom. (+1/0) lies 0.84 eV above the valence-band top and 0.42 eV below the conduction-band bottom. No negative state was found to be stable in the gap.", "Counting from the valence-band top, the study from r²SCAN's energies, in the same gap, has (+3/+2) at 0.13 eV; (+2/+1) at 0.43 eV; (+1/0) at 0.83 eV.", "At a charge of +3, with one unpaired electron and 45% of the atoms' spin on one S, it has 3 S at 2.04 Å, where Zn had 4 S at 2.34 Å (of which 1 S is now 2.84 Å away), and lies 0.3 Å off the site. At a charge of +2, it has 2 S at 1.98 to 2.06 Å, where Zn had 4 S at 2.34 Å (of which 2 S are now 2.67 to 2.76 Å away), and lies 0.3 Å off the site. At a charge of +1, with one unpaired electron and 42% of the atoms' spin on one S, it has 2 S at 2.01 to 2.07 Å, where Zn had 4 S at 2.34 Å (of which 2 S are now 2.88 to 2.91 Å away), and lies 0.6 Å off the site. At a charge of 0, it has 2 S at 2.10 to 2.17 Å, where Zn had 4 S at 2.34 Å (of which 2 S are now 2.77 to 3.17 Å away), and lies 0.9 Å off the site.", "At a charge of +2, HSE06 leaves a force of 0.7 eV/Å, net of any in the perfect cell, on an atom, so that state might gain up to some tenths of an eV by relaxing.", "No run was made at a negative charge, since the search stops where PBEsol shows no level of the defect's own for more electrons, so such a state isn't ruled out.", "The charge +2 is stable by only 0.01 eV, which is within this method's error, so it may not be stable at all.", "The remaining notes are on the crystal's structure and ground state.", "Without spin–orbit coupling, a narrow gap in r²SCAN of a compound of Sb, Te, Hg or Tl can be too wide as well as too narrow."]}, "run_times": {"this_property": ["Our DFT code, r²SCAN single point (12 atoms, 36 k-points): 11 s on 4 vCPUs (AMD EPYC).", "Our DFT code, HSE06 single point (12 atoms, 64 k-points): 1.7 min on 16 vCPUs (AMD EPYC).", "Our DFT code, r²SCAN single point with band energies (12 atoms, 64 k-points, bands at 4 k-points): 15 s on 4 vCPUs (AMD EPYC).", "Our DFT code, r²SCAN DFPT Γ-point phonons, permittivity and Born charges with their ground state (12 atoms, 126 k-points, further k-points of its own for the field's response): 1.8 min on 16 vCPUs (AMD EPYC).", "pydefect, finite-size charge corrections, 20 runs: 2 to 4 s each on 4 vCPUs, summing to 48 s.", "Its runs, timed or not, include those on the perfect crystal, and the semilocal search for the defect's structures."]}}